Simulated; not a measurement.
{"formula": "NbTe2", "space_group": "R3m", "property": "electric field gradients and quadrupole couplings", "method": {"name": "r²SCAN+rVV10", "program": "dft", "known_error": "In our tests on 74 crystals, none a known magnet or with a U, 83 quadrupole couplings lay typically 10% from the measured ones, but small ones can be far off, and in four salts with nearly degenerate d orbitals Fe's Mössbauer splittings were mostly 1.6 to 3 times too large."}, "notes": ["The gradients are for atoms at rest. Vzz is the tensor's principal value of largest size. A coupling is the size of eQVzz/h, for the isotope's tabulated quadrupole moment Q (Stone, IAEA, INDC(NDS)-0833, 2021). A site's number counts its element's sites in the structure's order.", "Spin–orbit coupling is left out, which can move the gradients at and beside Te. In our tests it moved some heavy elements' by next to nothing, and Bi's in Bi₂Se₃ by over half.", "The gradients are those of the magnetic state, whose order, uneven filling of the orbitals or slight distortion can give a site a gradient or an asymmetry that the structure's symmetry forbids. Where it makes a site's atoms differ, the largest is given. An NQR line leaves out the hyperfine field of that order, which would split it.", "The remaining notes are on the crystal's structure and ground state.", "r²SCAN+rVV10 can give a metal moments that are too large, or that the real one lacks, and can choose the wrong order."], "caution": "Some of these results are doubtful; see the notes after them.", "structure": {"cell": {"a": 3.708, "c": 20.865}, "sites": [["Nb", "3a", 0, 0, 0], ["Te", "3a", 0, 0, 0.2464], ["Te", "3a", 0, 0, 0.4208]], "relaxed_in": "r²SCAN+rVV10", "starting_structure": "a calculated one from the Open Quantum Materials Database"}, "values": {"sites": {"Nb": {"Vzz_1e21_V_per_m2": -7.64, "asymmetry": 0.0, "Vzz_axis": "along c", "isotope": "93Nb", "quadrupole_coupling_size_MHz": 59.1, "highest_NQR_line_MHz": 9.85}, "Te1": {"Vzz_1e21_V_per_m2": -10.7, "asymmetry": 0.0}, "Te2": {"Vzz_1e21_V_per_m2": -10.1, "asymmetry": 0.0}}}, "ground_state": {"method": "r²SCAN+rVV10", "program": "dft", "energy_above_hull_meV_per_atom": 0, "magnetic_order": "ferromagnetic", "kind_of_order_is_decided_in_this_method": false}, "notes_on_the_results": {"notes": ["By Löwdin's projections, Nb's d orbitals hold 4.28 electrons, and dxy + dx²−y² − (dxz + dyz)/2 − dz² is −0.08, with z along the axis of Vzz. These counts move charge from anions to cations, so they compare only between sites with like neighbours, and to about 0.03 electron. A positive imbalance makes Vzz more positive, but uneven p orbitals, which aren't counted, often outweigh it.", "At Te1 and Te2, a coarser mesh of k-points may change the gradient by up to a quarter, or by 0.04 × 10²¹ V/m² where it is small.", "The remaining notes are on the crystal's structure and ground state.", "The magnetic order is undecided, since the lowest states are too close to rank with confidence."]}, "run_times": {"this_property": ["r²SCAN+rVV10 single point with electric field gradients, 2 runs (3 atoms, spin-polarised): 54 s (5,324 k-points) and 1.9 min (13,500 k-points) on 16 vCPUs (AMD EPYC).", "r²SCAN+rVV10 single point (3 atoms, 3,136 k-points, spin-polarised): 39 s on 16 vCPUs (AMD EPYC).", "Together these used 56 vCPU-minutes."]}}